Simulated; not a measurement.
{"formula": "Cd3ZnS4", "space_group": "P-43m", "property": "vacancy", "of": {"defect": "Zn vacancy", "charge": 0}, "method": {"name": "r²SCAN supercell, relaxed in a fixed cell", "program": "dft", "known_error": "In 25 pure metals the vacancy's energy was 0.3 eV from the measured one on average and up to 1.1 eV off, and five vacancies other than O's in compounds with a gap were 0.2 to 1.1 eV too low; no alloy or metallic compound was checked, and of magnetic compounds only two oxides, whose O vacancies were 0.3 and 0.9 eV too high."}, "notes": ["It is in a supercell of 64 atoms that repeats every 11.5 Å.", "In the compound the chemical potential of Zn is at most its element's, and wherever it is lower, the vacancy costs less by as much.", "Only the neutral defect was calculated, though in a crystal with a gap a charged one may cost less.", "The remaining notes are on the crystal's structure and ground state.", "The gap in r²SCAN is typically 20 to 30% too narrow, by our tests."], "caution": "Some of these results are doubtful; see the notes after them.", "values": {"formation_energy_with_its_atom_put_in_its_element_eV": 4.69, "element_as": "hcp Zn (space group P6_3/mmc)", "change_of_net_moment_muB": 0.0}, "structure": {"cell": {"a": 5.753}, "sites": [["Cd", "3c", 0, 0.5, 0.5], ["Zn", "1a", 0, 0, 0], ["S", "4e", 0.2365, 0.2365, 0.2365]], "relaxed_in": "r²SCAN", "starting_structure": "a calculated one from the Materials Project"}, "ground_state": {"method": "r²SCAN", "program": "dft", "energy_above_hull_meV_per_atom": 13, "magnetic_order": "none"}, "notes_on_the_results": {"notes": ["With no atom moved, it would take 4.97 eV in a run without spin, and perhaps far less with spin.", "Relaxing moves the nearest atoms: 4 S by between 0.55 Å inwards and 0.04 Å outwards. The only distance that shortens by 0.4 Å or more, to under 3.6 Å, is S–S, from 3.85 to 2.11 Å.", "The crystal's gap in r²SCAN is 1.74 eV, and the vacancy leaves no level deep in it, and no free electrons or holes.", "A learned potential (PET-OMat) gave DFT its first guess, and found no other low minimum by pushing the atoms around this vacancy. A further starting structure for DFT had a new bond between two of the vacancy's anions. That gave the lowest form. Also relaxed: the same site from its first guess, 0.17 eV higher (its largest move is Cd's 0.05 Å)."]}, "run_times": {"this_property": ["The learned potential PET-OMat, relaxations of a supercell with a vacancy (63 atoms, 1 defect position): 21 s on 16 vCPUs (Intel Xeon).", "r²SCAN relaxation in a fixed cell, 4 runs (4 k-points): from 13 s (63 atoms, 4 steps) to 28 s (63 atoms, spin-polarised, 4 steps) on 16 vCPUs (AMD EPYC), summing to 85 s.", "r²SCAN single point, 6 runs: from 5 s (8 atoms, 32 k-points) to 66 s (63 atoms, 4 k-points, spin-polarised) on 4 vCPUs (AMD EPYC), summing to 3.5 min.", "r²SCAN single point, 6 runs (63 atoms): from 23 s (4 k-points, spin-polarised) to 55 s (3×3×3 k-mesh) on 16 vCPUs, summing to 3.7 min.", "Together these used 1.7 vCPU-hours.", "Its runs, timed or not, include those on the perfect crystal, but not any shared ones behind its element's energy."]}}